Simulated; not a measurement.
{"material": "amorphous Ta₁O₂.₁₄N₀.₂₄ on Ga₂AsSb", "family": "amorphous insulators on silicon, germanium and other cubic channels", "design": {"channel": "Ga2AsSb", "host": "Ta", "guest": null, "share": 0.3, "nitrogen": 0.1}, "what": "one periodic stack of amorphous Ta₁O₂.₁₄N₀.₂₄ and Ga₂AsSb(001), with two interfaces", "formula": "Ga48Ta41As20N11O98Sb20", "method": "A stack is periodic, with two abrupt interfaces on Ga₂AsSb(001), and has no native oxide, interlayer, hydrogen or fixed charge. Both of the channel's faces end in Ga. The insulator has just enough extra anions to take the electrons of the faces' cut bonds. The channel is an unstrained, ordered cell of eight atoms, and not a random alloy. The insulator was melted and quenched between the faces by the learned potential PET-MAD, with every mass set to 25 u, under restraints that keep the channel whole, its back bonds free of anions, the anions apart and the film unpolarised. Then r²SCAN relaxed it for up to about eight steps at one k-point, with the channel's inner planes held, and lined up the two sides by the potentials at their atoms. The insulator's edges are medians over 6 cells of the glass alone, which PET-MAD quenched and r²SCAN relaxed. They are from PBE0 with 1/ε∞ of exact exchange, in one snapshot of PET-MAD's zero-point and 300 K vibrations. The channel's edges are HSE06's at r²SCAN's lattice, with the valence edge raised as spin–orbit coupling raises r²SCAN's. The code is our DFT code, but for the channel's lattice and spin–orbit shift and the glass's ε∞, which are VASP's.", "check_against_measurements": {"summary": "This method failed its check, against internal photoemission from one group on 12 channels and photoemission from seven groups on silicon. Between channels, a change in the insulator's conduction edge over the channel's valence edge was 0.68 eV off (root mean square), where 0.5 was allowed and predicting no change gives 0.70. A change of insulator was 0.69 eV off for electrons, against 0.64, and 0.87 for holes, against 0.92. Without silica, both were about twice as far off as predicting no change. Against internal photoemission, the conduction edges of insulators other than silica lay 0.5 eV too low on silicon, on average, and 0.5 eV too high on germanium. Barriers for holes were 0.7 eV too high on average, and Al₂O₃'s and HfO₂'s on silicon 0.9 to 2.3 eV too high. Nine of the alloy channels weren't compared, SiGe among them. The channel's gap, which the barrier for electrons subtracts, is unchecked, as are the density, the permittivity and the bonds.", "properties": {}}, "caveats": ["The potential feels no long-range field, and it sets where the ions near the interface end up, and so the interface's dipole. Melting eight pairs again in r²SCAN moved their mean barriers by up to 0.7 eV, and the standard errors leave that out.", "A stack has a gap if r²SCAN gives it over 0.3 eV at its one k-point. The others are averaged in, and the mean is unsound if they are the majority.", "By our own rule, a cell is partly crystallised if its cations' strongest Bragg peak is over half a perfect crystal's. Glassy ones have 0.15 to 0.4 of it, and some lie between.", "The hybrid's gaps of these glasses can miss those of real films by about 2 eV either way. Silica's is 9.9 eV against a measured 8.9 (Afanas'ev and Stesmans, 2000)."], "this_stack": {"electron_barrier_ev": 1.35, "hole_barrier_ev": 3.028, "r2scan_gap_at_one_k_point_ev": 1.04}, "mean_of_all_stacks": {"electron_barrier_ev": 1.394, "hole_barrier_ev": 2.983, "percent_with_a_gap": 100.0}, "partly_crystallised": false, "strongest_bragg_peak_of_the_cations": 0.173, "mean_atom_of_the_channel_faces": {"bonds_to_insulator_anions": 2.125, "bonds_to_insulator_cations": 0.125, "bonds_along_the_face": 0.0, "share_with_under_four_bonds": 0.0}, "largest_force_left_ev_angstrom": 0.056, "quench_ps": 13.8, "structure_from_learned_potential": {"lattice_angstrom": [[11.814, 0.0, 0.0], [0.0, 11.814, 0.0], [0.0, 0.0, 33.913]], "sites_fractional": [["Ga", 0.9545, 0.9914, 0.4335], ["Ga", 0.2649, 0.3007, 0.4452], ["Ga", 0.9624, 0.47, 0.4446], ["Ga", 0.2447, 0.7768, 0.4377], ["Ga", 0.491, 0.962, 0.4278], ["Ga", 0.7441, 0.2927, 0.4363], ["Ga", 0.4966, 0.4815, 0.4301], ["Ga", 0.7802, 0.7731, 0.4475], ["As", 0.121, 0.382, 0.3983], ["Sb", 0.3663, 0.1307, 0.4001], ["As", 0.1133, 0.885, 0.3938], ["Sb", 0.3686, 0.6319, 0.3944], ["As", 0.6242, 0.3809, 0.3855], ["Sb", 0.8555, 0.1403, 0.3908], ["As", 0.6351, 0.8699, 0.3864], ["Sb", 0.8742, 0.6297, 0.3973], ["Ga", 0.0117, 0.2508, 0.3512], ["Ga", 0.2397, 0.0057, 0.3509], ["Ga", 0.0099, 0.7485, 0.3503], ["Ga", 0.2382, 0.501, 0.3507], ["Ga", 0.504, 0.243, 0.3498], ["Ga", 0.7364, 0.0031, 0.3464], ["Ga", 0.5101, 0.75, 0.3483], ["Ga", 0.7446, 0.5086, 0.348], ["As", 0.125, 0.125, 0.3048], ["Sb", 0.375, 0.375, 0.3048], ["As", 0.125, 0.625, 0.3048], ["Sb", 0.375, 0.875, 0.3048], ["As", 0.625, 0.125, 0.3048], ["Sb", 0.875, 0.375, 0.3048], ["As", 0.625, 0.625, 0.3048], ["Sb", 0.875, 0.875, 0.3048], ["Ga", 0.0087, 0.0, 0.2613], ["Ga", 0.2413, 0.25, 0.2613], ["Ga", 0.0087, 0.5, 0.2613], ["Ga", 0.2413, 0.75, 0.2613], ["Ga", 0.5087, 0.0, 0.2613], ["Ga", 0.7413, 0.25, 0.2613], ["Ga", 0.5087, 0.5, 0.2613], ["Ga", 0.7413, 0.75, 0.2613], ["As", 0.125, 0.375, 0.2177], ["Sb", 0.375, 0.125, 0.2177], ["As", 0.125, 0.875, 0.2177], ["Sb", 0.375, 0.625, 0.2177], ["As", 0.625, 0.375, 0.2177], ["Sb", 0.875, 0.125, 0.2177], ["As", 0.625, 0.875, 0.2177], ["Sb", 0.875, 0.625, 0.2177], ["Ga", 0.0087, 0.25, 0.1742], ["Ga", 0.2413, 0.0, 0.1742], ["Ga", 0.0087, 0.75, 0.1742], ["Ga", 0.2413, 0.5, 0.1742], ["Ga", 0.5087, 0.25, 0.1742], ["Ga", 0.7413, 0.0, 0.1742], ["Ga", 0.5087, 0.75, 0.1742], ["Ga", 0.7413, 0.5, 0.1742], ["As", 0.125, 0.125, 0.1306], ["Sb", 0.375, 0.375, 0.1306], ["As", 0.125, 0.625, 0.1306], ["Sb", 0.375, 0.875, 0.1306], ["As", 0.625, 0.125, 0.1306], ["Sb", 0.875, 0.375, 0.1306], ["As", 0.625, 0.625, 0.1306], ["Sb", 0.875, 0.875, 0.1306], ["Ga", 0.0073, 0.0023, 0.0886], ["Ga", 0.2493, 0.2533, 0.0838], ["Ga", 0.0079, 0.5011, 0.0876], ["Ga", 0.2437, 0.7458, 0.0869], ["Ga", 0.5124, 0.0036, 0.0864], ["Ga", 0.7419, 0.2496, 0.0867], ["Ga", 0.5015, 0.5005, 0.084], ["Ga", 0.7405, 0.7515, 0.0889], ["As", 0.1278, 0.3892, 0.0433], ["Sb", 0.3928, 0.1316, 0.0389], ["As", 0.1264, 0.8778, 0.0478], ["Sb", 0.3661, 0.625, 0.0372], ["As", 0.6279, 0.3742, 0.0408], ["Sb", 0.8822, 0.1298, 0.0449], ["As", 0.6463, 0.8891, 0.046], ["Sb", 0.8793, 0.6352, 0.0454], ["Ga", 0.0457, 0.2316, 0.005], ["Ga", 0.2304, 0.0118, 0.0069], ["Ga", 0.0193, 0.7568, 0.0025], ["Ga", 0.1907, 0.5337, 0.9923], ["Ga", 0.5601, 0.2216, 0.9925], ["Ga", 0.7772, 0.0019, 0.9919], ["Ga", 0.5252, 0.7661, 0.0102], ["Ga", 0.7286, 0.5252, 0.0059], ["O", 0.734, 0.7582, 0.5981], ["O", 0.2019, 0.4339, 0.9494], ["O", 0.2951, 0.9901, 0.8908], ["Ta", 0.2038, 0.0985, 0.8664], ["Ta", 0.0058, 0.6054, 0.6147], ["O", 0.1977, 0.6332, 0.8896], ["Ta", 0.1296, 0.3493, 0.9107], ["O", 0.3892, 0.5621, 0.6749], ["O", 0.4102, 0.212, 0.5078], ["O", 0.0625, 0.0616, 0.6996], ["Ta", 0.57, 0.3103, 0.7478], ["O", 0.1324, 0.9859, 0.8331], ["Ta", 0.5273, 0.3292, 0.4986], ["N", 0.2606, 0.1156, 0.752], ["N", 0.0353, 0.8073, 0.8871], ["O", 0.0155, 0.2739, 0.9509], ["Ta", 0.6818, 0.7039, 0.8447], ["N", 0.4052, 0.6696, 0.586], ["O", 0.5062, 0.0251, 0.9242], ["O", 0.3657, 0.6148, 0.8315], ["O", 0.5638, 0.4697, 0.9463], ["O", 0.082, 0.8282, 0.5403], ["O", 0.2285, 0.2318, 0.9033], ["O", 0.4051, 0.3685, 0.4542], ["N", 0.4872, 0.7909, 0.9554], ["N", 0.1727, 0.0879, 0.5445], ["O", 0.4133, 0.8106, 0.8792], ["O", 0.9388, 0.8314, 0.9627], ["O", 0.6807, 0.0393, 0.8614], ["O", 0.1952, 0.4628, 0.7263], ["N", 0.8647, 0.6683, 0.9099], ["O", 0.8977, 0.9905, 0.8826], ["O", 0.8687, 0.1359, 0.6558], ["O", 0.9365, 0.6705, 0.5654], ["O", 0.4, 0.1782, 0.5831], ["O", 0.1285, 0.2139, 0.8295], ["Ta", 0.283, 0.2111, 0.5431], ["O", 0.6689, 0.3402, 0.784], ["Ta", 0.1025, 0.4116, 0.5372], ["O", 0.9183, 0.0623, 0.9639], ["O", 0.0794, 0.0813, 0.9018], ["O", 0.6422, 0.1793, 0.6292], ["O", 0.5052, 0.9769, 0.6072], ["O", 0.771, 0.8319, 0.8583], ["O", 0.0543, 0.9626, 0.6259], ["O", 0.8594, 0.367, 0.4594], ["O", 0.3905, 0.5884, 0.9219], ["Ta", 0.7187, 0.0043, 0.5041], ["O", 0.9846, 0.286, 0.8795], ["Ta", 0.3222, 0.531, 0.8743], ["O", 0.6293, 0.6612, 0.659], ["O", 0.6313, 0.0814, 0.5455], ["O", 0.2062, 0.3038, 0.4972], ["Ta", 0.768, 0.7116, 0.5454], ["Ta", 0.8264, 0.8499, 0.7494], ["O", 0.2077, 0.5506, 0.5366], ["Ta", 0.5312, 0.6444, 0.9391], ["O", 0.1287, 0.2853, 0.6922], ["O", 0.0094, 0.4949, 0.9058], ["O", 0.6195, 0.6499, 0.8932], ["Ta", 0.4082, 0.846, 0.5928], ["Ta", 0.3484, 0.448, 0.7128], ["O", 0.834, 0.1196, 0.5048], ["Ta", 0.3813, 0.0838, 0.7852], ["O", 0.6589, 0.2993, 0.7008], ["Ta", 0.5807, 0.379, 0.9043], ["Ta", 0.5494, 0.1197, 0.5906], ["O", 0.7857, 0.1798, 0.9109], ["N", 0.7418, 0.9363, 0.9383], ["O", 0.6167, 0.713, 0.5299], ["Ta", 0.6654, 0.069, 0.9186], ["O", 0.9494, 0.4247, 0.8166], ["Ta", 0.8135, 0.9974, 0.8326], ["Ta", 0.1141, 0.9525, 0.5722], ["O", 0.6327, 0.2374, 0.4714], ["O", 0.6228, 0.6371, 0.9879], ["O", 0.7437, 0.9514, 0.7828], ["O", 0.781, 0.5923, 0.8239], ["O", 0.0309, 0.473, 0.5806], ["Ta", 0.9903, 0.1272, 0.5197], ["O", 0.8254, 0.9069, 0.6465], ["O", 0.9393, 0.89, 0.8057], ["Ta", 0.67, 0.434, 0.5831], ["Ta", 0.7734, 0.2724, 0.6614], ["O", 0.8166, 0.9299, 0.4579], ["O", 0.1241, 0.6909, 0.6152], ["O", 0.2297, 0.7885, 0.8198], ["Ta", 0.1248, 0.1726, 0.73], ["O", 0.9649, 0.0232, 0.5601], ["O", 0.0455, 0.5069, 0.6606], ["O", 0.8964, 0.3411, 0.6909], ["Ta", 0.0202, 0.6909, 0.5109], ["O", 0.5521, 0.501, 0.611], ["O", 0.3921, 0.8501, 0.4541], ["O", 0.6257, 0.7423, 0.4569], ["N", 0.7714, 0.3764, 0.6203], ["Ta", 0.9441, 0.1467, 0.9203], ["O", 0.6625, 0.1101, 0.9786], ["Ta", 0.9851, 0.2663, 0.8211], ["O", 0.0277, 0.6683, 0.8164], ["Ta", 0.4829, 0.6332, 0.6379], ["O", 0.579, 0.9548, 0.4779], ["O", 0.4508, 0.7911, 0.6449], ["N", 0.5584, 0.7421, 0.8148], ["O", 0.4046, 0.9262, 0.7968], ["O", 0.3765, 0.317, 0.6913], ["Ta", 0.9233, 0.5749, 0.7938], ["O", 0.3435, 0.1412, 0.8333], ["O", 0.8082, 0.4758, 0.9612], ["Ta", 0.8719, 0.8457, 0.9136], ["O", 0.4537, 0.4183, 0.8746], ["Ta", 0.3974, 0.914, 0.9261], ["O", 0.8577, 0.7019, 0.7634], ["O", 0.0384, 0.0617, 0.4731], ["O", 0.0196, 0.249, 0.7632], ["O", 0.7243, 0.4284, 0.8848], ["Ta", 0.0363, 0.4203, 0.7044], ["N", 0.1019, 0.6546, 0.9694], ["O", 0.9275, 0.9161, 0.715], ["O", 0.58, 0.4662, 0.4766], ["O", 0.7454, 0.5478, 0.5556], ["O", 0.9724, 0.5134, 0.7446], ["O", 0.6093, 0.3162, 0.5509], ["O", 0.4549, 0.8639, 0.5399], ["O", 0.2985, 0.9304, 0.9673], ["O", 0.729, 0.8112, 0.7083], ["Ta", 0.5131, 0.7883, 0.492], ["O", 0.0233, 0.5188, 0.497], ["O", 0.7594, 0.8861, 0.5341], ["N", 0.8706, 0.7212, 0.4946], ["O", 0.4637, 0.4351, 0.7526], ["Ta", 0.9454, 0.9999, 0.6642], ["O", 0.1304, 0.7242, 0.4721], ["O", 0.1541, 0.1334, 0.9916], ["Ta", 0.8477, 0.511, 0.9109], ["Ta", 0.7605, 0.7578, 0.6533], ["O", 0.8775, 0.1435, 0.8217], ["O", 0.2131, 0.3328, 0.5701], ["Ta", 0.3977, 0.7836, 0.8263], ["O", 0.5063, 0.1697, 0.7652], ["O", 0.2055, 0.4254, 0.8663], ["Ta", 0.0613, 0.6591, 0.9144], ["O", 0.5674, 0.2406, 0.9305], ["O", 0.4294, 0.4403, 0.5373], ["O", 0.0023, 0.2839, 0.5317], ["Ta", 0.3625, 0.5779, 0.5405], ["Ta", 0.0784, 0.8345, 0.8328], ["O", 0.2628, 0.9029, 0.593], ["O", 0.4058, 0.663, 0.4964], ["O", 0.8881, 0.6691, 0.6514]]}, "structure_after_r2scan": {"lattice_angstrom": [[11.814, 0.0, 0.0], [0.0, 11.814, 0.0], [0.0, 0.0, 33.913]], "sites_fractional": [["Ga", 0.9631, 0.9791, 0.4317], ["Ga", 0.274, 0.2878, 0.4437], ["Ga", 0.9721, 0.4576, 0.4422], ["Ga", 0.2508, 0.7674, 0.4367], ["Ga", 0.4985, 0.9519, 0.4275], ["Ga", 0.7502, 0.2847, 0.4345], ["Ga", 0.5018, 0.4756, 0.4296], ["Ga", 0.7902, 0.7573, 0.4469], ["As", 0.1274, 0.3735, 0.3975], ["Sb", 0.3727, 0.1214, 0.4002], ["As", 0.1189, 0.8782, 0.3932], ["Sb", 0.3725, 0.6248, 0.394], ["As", 0.6286, 0.3776, 0.3847], ["Sb", 0.8604, 0.1313, 0.3913], ["As", 0.64, 0.8641, 0.3853], ["Sb", 0.8836, 0.6204, 0.3963], ["Ga", 0.011, 0.2479, 0.3508], ["Ga", 0.2408, 0.0047, 0.3504], ["Ga", 0.0108, 0.7465, 0.3494], ["Ga", 0.2376, 0.4991, 0.3502], ["Ga", 0.5048, 0.2419, 0.3495], ["Ga", 0.7366, 0.0025, 0.346], ["Ga", 0.5094, 0.7487, 0.3478], ["Ga", 0.746, 0.5088, 0.3476], ["As", 0.125, 0.125, 0.3048], ["Sb", 0.375, 0.375, 0.3048], ["As", 0.125, 0.625, 0.3048], ["Sb", 0.375, 0.875, 0.3048], ["As", 0.625, 0.125, 0.3048], ["Sb", 0.875, 0.375, 0.3048], ["As", 0.625, 0.625, 0.3048], ["Sb", 0.875, 0.875, 0.3048], ["Ga", 0.0087, 0.0, 0.2613], ["Ga", 0.2413, 0.25, 0.2613], ["Ga", 0.0087, 0.5, 0.2613], ["Ga", 0.2413, 0.75, 0.2613], ["Ga", 0.5087, 0.0, 0.2613], ["Ga", 0.7413, 0.25, 0.2613], ["Ga", 0.5087, 0.5, 0.2613], ["Ga", 0.7413, 0.75, 0.2613], ["As", 0.125, 0.375, 0.2177], ["Sb", 0.375, 0.125, 0.2177], ["As", 0.125, 0.875, 0.2177], ["Sb", 0.375, 0.625, 0.2177], ["As", 0.625, 0.375, 0.2177], ["Sb", 0.875, 0.125, 0.2177], ["As", 0.625, 0.875, 0.2177], ["Sb", 0.875, 0.625, 0.2177], ["Ga", 0.0087, 0.25, 0.1742], ["Ga", 0.2413, 0.0, 0.1742], ["Ga", 0.0087, 0.75, 0.1742], ["Ga", 0.2413, 0.5, 0.1742], ["Ga", 0.5087, 0.25, 0.1742], ["Ga", 0.7413, 0.0, 0.1742], ["Ga", 0.5087, 0.75, 0.1742], ["Ga", 0.7413, 0.5, 0.1742], ["As", 0.125, 0.125, 0.1306], ["Sb", 0.375, 0.375, 0.1306], ["As", 0.125, 0.625, 0.1306], ["Sb", 0.375, 0.875, 0.1306], ["As", 0.625, 0.125, 0.1306], ["Sb", 0.875, 0.375, 0.1306], ["As", 0.625, 0.625, 0.1306], ["Sb", 0.875, 0.875, 0.1306], ["Ga", 0.0073, 0.001, 0.0885], ["Ga", 0.25, 0.2507, 0.0843], ["Ga", 0.0085, 0.4992, 0.087], ["Ga", 0.2434, 0.7439, 0.0866], ["Ga", 0.5136, 0.0019, 0.0864], ["Ga", 0.7411, 0.2492, 0.0869], ["Ga", 0.5013, 0.4978, 0.0836], ["Ga", 0.7433, 0.7473, 0.0888], ["As", 0.1259, 0.3795, 0.0425], ["Sb", 0.3899, 0.1245, 0.0383], ["As", 0.1208, 0.8708, 0.0468], ["Sb", 0.3625, 0.6176, 0.0365], ["As", 0.6223, 0.3632, 0.0396], ["Sb", 0.8774, 0.1246, 0.0444], ["As", 0.6432, 0.88, 0.0448], ["Sb", 0.8733, 0.626, 0.0438], ["Ga", 0.0425, 0.2208, 0.005], ["Ga", 0.2283, 0.0037, 0.0069], ["Ga", 0.0187, 0.7417, 0.0019], ["Ga", 0.1938, 0.5147, 0.9903], ["Ga", 0.5548, 0.2069, 0.9915], ["Ga", 0.7713, 0.9879, 0.9941], ["Ga", 0.5211, 0.7559, 0.009], ["Ga", 0.7211, 0.5139, 0.0045], ["O", 0.7323, 0.7379, 0.5972], ["O", 0.1969, 0.4144, 0.9464], ["O", 0.2811, 0.971, 0.8906], ["Ta", 0.1904, 0.0753, 0.8639], ["Ta", 0.0093, 0.5842, 0.6137], ["O", 0.1784, 0.6185, 0.8916], ["Ta", 0.1171, 0.3308, 0.9088], ["O", 0.3925, 0.5531, 0.6739], ["O", 0.4144, 0.199, 0.504], ["O", 0.0654, 0.0328, 0.7007], ["Ta", 0.5737, 0.2787, 0.7471], ["O", 0.1229, 0.9625, 0.8306], ["Ta", 0.5321, 0.3169, 0.4967], ["N", 0.2617, 0.1022, 0.7508], ["N", 0.0173, 0.784, 0.8814], ["O", 0.0043, 0.2544, 0.9502], ["Ta", 0.6683, 0.6793, 0.8435], ["N", 0.4128, 0.6547, 0.5844], ["O", 0.4991, 0.0081, 0.9221], ["O", 0.352, 0.5942, 0.8344], ["O", 0.5485, 0.4549, 0.9476], ["O", 0.0936, 0.8108, 0.5406], ["O", 0.2125, 0.2119, 0.9005], ["O", 0.4107, 0.3617, 0.453], ["N", 0.4817, 0.7787, 0.9539], ["N", 0.1808, 0.0747, 0.5434], ["O", 0.4018, 0.7956, 0.8775], ["O", 0.9484, 0.7888, 0.9534], ["O", 0.6668, 0.0232, 0.8602], ["O", 0.1925, 0.4395, 0.722], ["N", 0.8417, 0.6464, 0.9054], ["O", 0.8835, 0.9681, 0.8788], ["O", 0.8735, 0.1131, 0.6538], ["O", 0.9429, 0.6567, 0.565], ["O", 0.4083, 0.1683, 0.5799], ["O", 0.1134, 0.1902, 0.8278], ["Ta", 0.2905, 0.1989, 0.541], ["O", 0.6664, 0.3244, 0.7832], ["Ta", 0.1094, 0.3961, 0.5348], ["O", 0.9088, 0.0322, 0.9627], ["O", 0.0648, 0.0588, 0.8995], ["O", 0.65, 0.1616, 0.6267], ["O", 0.5113, 0.9677, 0.6043], ["O", 0.7548, 0.8118, 0.8554], ["O", 0.0625, 0.9439, 0.6252], ["O", 0.864, 0.3614, 0.4576], ["O", 0.373, 0.5762, 0.9245], ["Ta", 0.7313, 0.9849, 0.5029], ["O", 0.9719, 0.2676, 0.8782], ["Ta", 0.3027, 0.5148, 0.8772], ["O", 0.6376, 0.6314, 0.659], ["O", 0.6412, 0.065, 0.5431], ["O", 0.2123, 0.293, 0.4953], ["Ta", 0.7751, 0.6931, 0.5445], ["Ta", 0.8203, 0.8301, 0.7482], ["O", 0.2133, 0.5388, 0.5351], ["Ta", 0.5181, 0.6283, 0.9389], ["O", 0.1225, 0.2573, 0.6913], ["O", 0.9972, 0.4815, 0.9082], ["O", 0.5995, 0.6282, 0.8914], ["Ta", 0.421, 0.8323, 0.591], ["Ta", 0.343, 0.4249, 0.7048], ["O", 0.844, 0.1022, 0.5039], ["Ta", 0.3776, 0.0609, 0.785], ["O", 0.6619, 0.2643, 0.7002], ["Ta", 0.5624, 0.363, 0.9057], ["Ta", 0.5575, 0.1088, 0.5868], ["O", 0.7784, 0.1566, 0.911], ["N", 0.735, 0.9114, 0.937], ["O", 0.6266, 0.6906, 0.5267], ["Ta", 0.6594, 0.0455, 0.9191], ["O", 0.934, 0.4026, 0.8149], ["Ta", 0.7947, 0.9784, 0.8307], ["Ta", 0.1235, 0.9368, 0.5717], ["O", 0.6379, 0.2287, 0.4692], ["O", 0.6173, 0.6268, 0.9862], ["O", 0.7306, 0.9295, 0.7806], ["O", 0.7678, 0.5714, 0.8206], ["O", 0.0357, 0.4563, 0.5782], ["Ta", 0.0012, 0.1119, 0.518], ["O", 0.8335, 0.8836, 0.6444], ["O", 0.9275, 0.8661, 0.8018], ["Ta", 0.6746, 0.416, 0.5819], ["Ta", 0.7745, 0.2472, 0.6594], ["O", 0.8274, 0.9142, 0.4574], ["O", 0.1306, 0.6652, 0.6161], ["O", 0.2184, 0.7634, 0.8169], ["Ta", 0.1196, 0.1492, 0.7304], ["O", 0.9764, 0.0047, 0.5578], ["O", 0.039, 0.4789, 0.6583], ["O", 0.8945, 0.3149, 0.69], ["Ta", 0.0299, 0.6755, 0.5105], ["O", 0.5551, 0.4821, 0.6093], ["O", 0.4007, 0.839, 0.4536], ["O", 0.6346, 0.7272, 0.4547], ["N", 0.7739, 0.3577, 0.62], ["Ta", 0.9363, 0.1258, 0.9214], ["O", 0.6557, 0.0906, 0.9776], ["Ta", 0.9702, 0.245, 0.8196], ["O", 0.0162, 0.6443, 0.8127], ["Ta", 0.4908, 0.6151, 0.6364], ["O", 0.5911, 0.9386, 0.4769], ["O", 0.4747, 0.7761, 0.6415], ["N", 0.5444, 0.7164, 0.8136], ["O", 0.3932, 0.9027, 0.7949], ["O", 0.3539, 0.3098, 0.6737], ["Ta", 0.9105, 0.5529, 0.7905], ["O", 0.3317, 0.118, 0.8324], ["O", 0.7957, 0.4608, 0.959], ["Ta", 0.8584, 0.8237, 0.9088], ["O", 0.4312, 0.4004, 0.878], ["Ta", 0.3885, 0.8983, 0.9253], ["O", 0.8493, 0.6782, 0.7592], ["O", 0.0481, 0.0499, 0.471], ["O", 0.0122, 0.2304, 0.7621], ["O", 0.7054, 0.4068, 0.8843], ["Ta", 0.0332, 0.3951, 0.7029], ["N", 0.099, 0.6335, 0.9708], ["O", 0.9213, 0.8977, 0.7142], ["O", 0.5848, 0.4556, 0.4764], ["O", 0.7541, 0.5287, 0.5554], ["O", 0.9675, 0.4877, 0.7428], ["O", 0.6129, 0.298, 0.55], ["O", 0.4712, 0.8461, 0.5387], ["O", 0.2949, 0.9181, 0.9676], ["O", 0.7254, 0.7944, 0.7056], ["Ta", 0.522, 0.7718, 0.4898], ["O", 0.0332, 0.5054, 0.4949], ["O", 0.7686, 0.8672, 0.5341], ["N", 0.879, 0.7042, 0.4942], ["O", 0.4571, 0.3906, 0.7437], ["Ta", 0.9499, 0.9776, 0.6628], ["O", 0.1355, 0.7151, 0.4713], ["O", 0.1457, 0.1196, 0.9895], ["Ta", 0.833, 0.489, 0.9082], ["Ta", 0.7627, 0.7357, 0.652], ["O", 0.8624, 0.1226, 0.8187], ["O", 0.2183, 0.3185, 0.5683], ["Ta", 0.3848, 0.7615, 0.8253], ["O", 0.5086, 0.1411, 0.7666], ["O", 0.1863, 0.4106, 0.8647], ["Ta", 0.0429, 0.6453, 0.9171], ["O", 0.5556, 0.2264, 0.933], ["O", 0.4332, 0.4245, 0.5362], ["O", 0.0085, 0.2698, 0.5291], ["Ta", 0.3687, 0.5633, 0.5389], ["Ta", 0.0654, 0.8097, 0.8289], ["O", 0.2747, 0.8873, 0.591], ["O", 0.4131, 0.648, 0.4946], ["O", 0.891, 0.6489, 0.65]]}, "definitions": "The barrier for holes is the channel's valence edge less the insulator's, and that for electrons is the insulator's conduction edge less the channel's. By our own rule, the glass's valence edge passes over one filled level for every 20 anions, which in oxides usually puts it 0.2 to 0.7 eV under the highest, and with nitrogen can put it further. Its conduction edge passes over up to as many empty levels that are spread over fewer than ten atoms.", "run_times": ["r²SCAN and HSE06 on the channel's crystal in our DFT code (8 atoms): 91 s on 16 vCPUs (AMD EPYC).", "melt, quench and vibrations of the glass with PET-MAD, 6 runs (98 atoms): 808 to 2,066 s each on 4 vCPUs (AMD EPYC, Intel Xeon).", "r²SCAN relaxation of the glass in our DFT code, 6 runs (98 atoms): 106 to 384 s each on 16 vCPUs (AMD EPYC).", "levels of the glass in our DFT code, once with HSE06 and twice with dielectric-dependent PBE0, 6 runs (98 atoms): 179 to 394 s each on 16 vCPUs (AMD EPYC).", "melt and quench of the insulator on the channel with PET-MAD, 10 runs (238 atoms): 737 to 4,923 s each on 16 vCPUs (AMD EPYC, Intel Xeon).", "r²SCAN relaxation of the stack in our DFT code, 10 runs (238 atoms): 312 to 1,064 s each on 16 vCPUs (AMD EPYC, Intel Xeon)."]}